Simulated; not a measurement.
{"formula": "SbN2F5", "space_group": "Immm", "property": "dielectric response", "method": {"name": "r²SCAN perturbation theory for the field, and r²SCAN+rVV10 finite displacements for the vibrations, at 0 K", "program": "dft", "known_error": "In our tests against measurements, in r²SCAN, electronic permittivities of main-group and closed-shell compounds were typically 4% too high (65 crystals), and static ones under 20 were 4% off (85, mostly measured at room temperature)."}, "notes": ["The indices and the reflectance, at normal incidence, hold well below the gap and above the vibrations, and the polarisability is by Clausius and Mossotti's relation. A single permittivity is a mean over directions, and the single index and the reflectance follow from the mean electronic permittivity. The principal indices are listed lowest first, and the birefringence is their spread.", "Tensors have x along a and y in the plane of a and b, and a Born tensor is that of the atom at its site's listed position, with a row for each direction of the field. An element's sites are numbered in the structure's order.", "The listed frequencies are harmonic, at Γ and transverse, with each degenerate set given once. Stability away from Γ wasn't calculated.", "The values leave out spin–orbit coupling.", "The remaining notes are on the crystal's structure and ground state.", "The gap of a halide in r²SCAN+rVV10 is typically 25 to 35% too narrow, by our tests."], "caution": "The crystal's structure or ground state is in some doubt; see the notes after the results.", "structure": {"cell": {"a": 4.052, "b": 7.412, "c": 8.667}, "sites": [["Sb", "2a", 0, 0, 0], ["N", "4h", 0, 0.0738, 0.5], ["F", "2b", 0, 0.5, 0.5], ["F", "8l", 0, 0.1759, 0.1521]], "relaxed_in": "r²SCAN+rVV10", "starting_structure": "a calculated one from the Alexandria database"}, "values": {"static_permittivity": 3.96, "electronic_permittivity": 1.94, "ionic_permittivity": 2.02, "refractive_index": 1.39, "principal_refractive_indices": [1.369, 1.392, 1.413], "birefringence": 0.044, "reflectance_below_the_gap": 0.027, "electronic_polarisability_Å3_per_formula_unit": 7.39, "static_permittivity_tensor": [[6.82, 0, 0], [0, 2.67, 0], [0, 0, 2.39]], "electronic_permittivity_tensor": [[1.94, 0, 0], [0, 2.0, 0], [0, 0, 1.87]], "born_charges_e": [{"site": "Sb", "mean": 4.18, "tensor": [[5.11, 0, 0], [0, 3.87, 0], [0, 0, 3.57]]}, {"site": "N", "mean": 0.01, "tensor": [[0, 0, 0], [0, -0.02, 0], [0, 0, 0.04]]}, {"site": "F1", "mean": -1.23, "tensor": [[-2.67, 0, 0], [0, -0.55, 0], [0, 0, -0.48]]}, {"site": "F2", "mean": -0.74, "tensor": [[-0.61, 0, 0], [0, -0.82, -0.2], [0, -0.2, -0.79]]}], "infrared_active_frequencies_cm-1": [87, 92, 96, 174, 181, 190, 261, 268, 499, 710, 712], "permittivity_that_each_adds": [0.22, 0.02, 0.0, 1.23, 0.0, 0.0, 0.16, 0.12, 0.18, 0.05, 0.05], "other_optical_frequencies_cm-1": [56, 104, 116, 139, 178, 185, 293, 638, 669, 2414], "highest_polar_longitudinal_frequency_cm-1": 739}, "ground_state": {"method": "r²SCAN+rVV10", "program": "dft", "energy_above_hull_meV_per_atom": 21, "magnetic_order": "none"}, "notes_on_the_results": {"notes": ["Of the 2.02 that the ions add to the mean permittivity, 1.23 comes from the vibration at 174 cm⁻¹ (kinetic energy 64% F and 32% Sb), 0.22 from that at 87 cm⁻¹ (84% N and 15% Sb) and 0.18 from that at 499 cm⁻¹ (97% F). The polar vibrations' mean frequency, weighted by what each adds and taken over inverse squares, is 163 cm⁻¹.", "The lowest optical vibration's kinetic energy is 96% F, and the highest one's 100% N.", "The structure's symmetry forbids piezoelectricity.", "The remaining notes are on the crystal's structure and ground state.", "The crystal's relaxation began in space group C2/m with 8 atoms in the primitive cell, and ended within 0.03 Å of the higher symmetry of space group Immm.", "Learned potentials relaxed some other structures of this formula and put them higher, and DFT didn't calculate them, so one may still be lower."]}, "run_times": {"this_property": ["r²SCAN+rVV10 finite-difference Γ-point phonons with their ground state (8 atoms, 81 k-points): 19 s on 16 vCPUs (AMD EPYC).", "r²SCAN DFPT permittivity and Born charges with their ground state (8 atoms, 81 k-points, further k-points of its own for the field's response): 11 s on 4 vCPUs (AMD EPYC).", "Together these used 5.8 vCPU-minutes."]}}